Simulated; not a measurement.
{"series": "Permittivity and gap: rutile TiO₂, as a (hkl) film strained 25% of the way to the lattice of MoO₂", "what_changes": "the film's plane", "about": "These values are gathered from the members' own records, and the series may have further members that aren't given here. A pair of members is compared in the methods that have both. The methods disagree on it if two put it in opposite orders, each by more than any stated margin, and it's otherwise too close to tell if one is within that margin. Signs are counted likewise. A percentage is null where the mean size is within the margin. Agreement between methods doesn't show that they're right.", "quantities": [{"quantity": "1000 over the static permittivity normal to the film", "methods_and_checks": ["DFT in VASP at 0 K, in small ordered cells, from structures that the learned potential PET-MAD proposed. Each functional has its own relaxations. A ferroelectric cell's permittivity is that of one frozen domain. So a dopant or strain that makes it more polar can lower it here, and yet raise it at room temperature, by bringing the Curie point nearer. No such permittivity has a check against measurements. Of the checks against measurements that bear on such cells, r²SCAN+rVV10 passed 1 and missed 3, as the members' records say. Undoped rutile TiO₂ is much too soft here. Its permittivity in r²SCAN+rVV10 is about 270 along a and 440 along c, against a measured 90 and 167 at room temperature, and 115 and 251 at 4 K (Samara and Peercy). So it probably turns polar too readily with strain or dopants. In PBEsol even the stress-free crystal distorts, by its vibration at (½, ½, ¼), which the real one doesn't."], "members": [{"member": "(001)", "note": "Its own record lists a doubt.", "r²SCAN+rVV10": 2.9, "PBEsol": 2.3, "LDA": 2.0}, {"member": "(100)", "note": "Its own record lists a doubt.", "r²SCAN+rVV10": 4.9, "PBEsol": 4.7, "LDA": 6.4}, {"member": "(101)", "note": "Its own record lists a doubt.", "r²SCAN+rVV10": 2.9, "PBEsol": 2.2, "LDA": 2.5}, {"member": "(110)", "r²SCAN+rVV10": 6.8, "PBEsol": 5.4, "LDA": 8.1}, {"member": "(111)", "r²SCAN+rVV10": 4.1, "PBEsol": 2.8, "LDA": 4.1}], "agreement": {"margin": 0.3, "all methods": {"on_each_member's_sign": {"agree": 5, "disagree": 0}, "on_each_pair's_order": {"agree": 9, "disagree": 0, "too_close_to_tell": 1}}, "PBEsol against r²SCAN+rVV10": {"on_each_member's_sign": {"agree": 5, "disagree": 0}, "on_each_pair's_order": {"agree": 9, "disagree": 0, "too_close_to_tell": 1}, "mean_difference": -0.84, "mean_absolute_difference_as_percent_of_the_mean_size": 19.4, "mean_absolute_difference_in_changes_between_members_as_percent_of_their_mean_size": 31.6}, "LDA against r²SCAN+rVV10": {"on_each_member's_sign": {"agree": 5, "disagree": 0}, "on_each_pair's_order": {"agree": 9, "disagree": 0, "too_close_to_tell": 1}, "mean_difference": 0.3, "mean_absolute_difference_as_percent_of_the_mean_size": 19.0, "mean_absolute_difference_in_changes_between_members_as_percent_of_their_mean_size": 66.3}}}, {"quantity": "1000 over the mean static permittivity", "methods_and_checks": ["DFT in VASP at 0 K, in small ordered cells, from structures that the learned potential PET-MAD proposed. Each functional has its own relaxations. A ferroelectric cell's permittivity is that of one frozen domain. So a dopant or strain that makes it more polar can lower it here, and yet raise it at room temperature, by bringing the Curie point nearer. No such permittivity has a check against measurements. Of the checks against measurements that bear on such cells, r²SCAN+rVV10 passed 1 and missed 3, as the members' records say. Undoped rutile TiO₂ is much too soft here. Its permittivity in r²SCAN+rVV10 is about 270 along a and 440 along c, against a measured 90 and 167 at room temperature, and 115 and 251 at 4 K (Samara and Peercy). So it probably turns polar too readily with strain or dopants. In PBEsol even the stress-free crystal distorts, by its vibration at (½, ½, ¼), which the real one doesn't."], "members": [{"member": "(001)", "note": "Its own record lists a doubt.", "r²SCAN+rVV10": 4.2, "PBEsol": 3.9, "LDA": 3.0}, {"member": "(100)", "note": "Its own record lists a doubt.", "r²SCAN+rVV10": 4.0, "PBEsol": 3.2, "LDA": 5.0}, {"member": "(101)", "note": "Its own record lists a doubt.", "r²SCAN+rVV10": 3.0, "PBEsol": 2.8, "LDA": 2.4}, {"member": "(110)", "r²SCAN+rVV10": 5.4, "PBEsol": 4.5, "LDA": 5.1}, {"member": "(111)", "r²SCAN+rVV10": 4.5, "PBEsol": 3.3, "LDA": 4.5}], "agreement": {"margin": 0.3, "all methods": {"on_each_member's_sign": {"agree": 5, "disagree": 0}, "on_each_pair's_order": {"agree": 6, "disagree": 3, "too_close_to_tell": 1}}, "PBEsol against r²SCAN+rVV10": {"on_each_member's_sign": {"agree": 5, "disagree": 0}, "on_each_pair's_order": {"agree": 7, "disagree": 0, "too_close_to_tell": 3}, "mean_difference": -0.68, "mean_absolute_difference_as_percent_of_the_mean_size": 16.1, "mean_absolute_difference_in_changes_between_members_as_percent_of_their_mean_size": 49.1}, "LDA against r²SCAN+rVV10": {"on_each_member's_sign": {"agree": 5, "disagree": 0}, "on_each_pair's_order": {"agree": 6, "disagree": 1, "too_close_to_tell": 3}, "mean_difference": -0.22, "mean_absolute_difference_as_percent_of_the_mean_size": 14.7, "mean_absolute_difference_in_changes_between_members_as_percent_of_their_mean_size": 94.3}}}, {"quantity": "the permittivity between fields of ±1 MV/cm normal to the film", "methods_and_checks": ["DFT in VASP at 0 K, in small ordered cells, from structures that the learned potential PET-MAD proposed. Each functional has its own relaxations. Of the checks against measurements that bear on such cells, r²SCAN+rVV10 passed none and missed 1, as the members' records say."], "members": [{"member": "(001)", "note": "Its own record lists a doubt.", "r²SCAN+rVV10": 390.0, "PBEsol": 498.0, "LDA": 357.0}, {"member": "(100)", "note": "Its own record lists a doubt.", "r²SCAN+rVV10": 179.0, "PBEsol": 224.0, "LDA": 144.0}, {"member": "(101)", "note": "Its own record lists a doubt.", "r²SCAN+rVV10": 310.0, "PBEsol": 402.0, "LDA": 275.0}, {"member": "(110)", "r²SCAN+rVV10": 133.0, "PBEsol": 155.0, "LDA": 115.0}, {"member": "(111)", "r²SCAN+rVV10": 221.0, "PBEsol": 291.0, "LDA": 223.0}], "agreement": {"margin": 10.7, "all methods": {"on_each_member's_sign": {"agree": 5, "disagree": 0}, "on_each_pair's_order": {"agree": 10, "disagree": 0}}, "PBEsol against r²SCAN+rVV10": {"on_each_member's_sign": {"agree": 5, "disagree": 0}, "on_each_pair's_order": {"agree": 10, "disagree": 0}, "mean_difference": 67.4, "mean_absolute_difference_as_percent_of_the_mean_size": 27.3, "mean_absolute_difference_in_changes_between_members_as_percent_of_their_mean_size": 34.0}, "LDA against r²SCAN+rVV10": {"on_each_member's_sign": {"agree": 5, "disagree": 0}, "on_each_pair's_order": {"agree": 10, "disagree": 0}, "mean_difference": -23.8, "mean_absolute_difference_as_percent_of_the_mean_size": 10.0, "mean_absolute_difference_in_changes_between_members_as_percent_of_their_mean_size": 14.1}}}, {"quantity": "the gap, in eV", "methods_and_checks": ["DFT in VASP at 0 K, in small ordered cells, from structures that the learned potential PET-MAD proposed. Each functional has its own relaxations, but for the hybrids and any G₀W₀, which are on the r²SCAN+rVV10 structures. Of the checks against measurements that bear on such cells, HSE06 passed 1 and missed none, as the members' records say."], "members": [{"member": "(001)", "note": "Its own record lists a doubt.", "r²SCAN+rVV10": 2.26, "PBEsol": 1.93, "LDA": 1.87, "HSE06": 3.44, "dielectric-dependent hybrid": 3.09}, {"member": "(100)", "note": "Its own record lists a doubt.", "r²SCAN+rVV10": 2.25, "PBEsol": 1.91, "LDA": 1.88, "HSE06": 3.44, "dielectric-dependent hybrid": 3.05}, {"member": "(101)", "note": "Its own record lists a doubt.", "r²SCAN+rVV10": 2.23, "PBEsol": 1.91, "LDA": 1.85, "HSE06": 3.42, "dielectric-dependent hybrid": 3.04}, {"member": "(110)", "r²SCAN+rVV10": 2.26, "PBEsol": 1.92, "LDA": 1.88, "HSE06": 3.44, "dielectric-dependent hybrid": 3.09}, {"member": "(111)", "r²SCAN+rVV10": 2.25, "PBEsol": 1.9, "LDA": 1.86, "HSE06": 3.43, "dielectric-dependent hybrid": 3.06}], "agreement": {"margin": 0.02, "all methods": {"on_each_member's_sign": {"agree": 5, "disagree": 0}, "on_each_pair's_order": {"agree": 0, "disagree": 0, "too_close_to_tell": 10}}, "PBEsol against r²SCAN+rVV10": {"on_each_member's_sign": {"agree": 5, "disagree": 0}, "on_each_pair's_order": {"agree": 0, "disagree": 0, "too_close_to_tell": 10}, "mean_difference": -0.336, "mean_absolute_difference_as_percent_of_the_mean_size": 14.9, "mean_absolute_difference_in_changes_between_members_as_percent_of_their_mean_size": null}, "LDA against r²SCAN+rVV10": {"on_each_member's_sign": {"agree": 5, "disagree": 0}, "on_each_pair's_order": {"agree": 1, "disagree": 0, "too_close_to_tell": 9}, "mean_difference": -0.382, "mean_absolute_difference_as_percent_of_the_mean_size": 17.0, "mean_absolute_difference_in_changes_between_members_as_percent_of_their_mean_size": null}, "HSE06 against r²SCAN+rVV10": {"on_each_member's_sign": {"agree": 5, "disagree": 0}, "on_each_pair's_order": {"agree": 0, "disagree": 0, "too_close_to_tell": 10}, "mean_difference": 1.18, "mean_absolute_difference_as_percent_of_the_mean_size": 52.6, "mean_absolute_difference_in_changes_between_members_as_percent_of_their_mean_size": null}, "dielectric-dependent hybrid against r²SCAN+rVV10": {"on_each_member's_sign": {"agree": 5, "disagree": 0}, "on_each_pair's_order": {"agree": 2, "disagree": 0, "too_close_to_tell": 8}, "mean_difference": 0.816, "mean_absolute_difference_as_percent_of_the_mean_size": 36.3, "mean_absolute_difference_in_changes_between_members_as_percent_of_their_mean_size": null}}}]}